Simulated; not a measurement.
{"material": "amorphous Al₀.₈Ca₀.₂O₁.₄ on 4H-SiC", "family": "amorphous insulators on GaN and silicon carbide", "design": {"channel": "4H-SiC", "host": "Al", "guest": "Ca", "share": 0.2, "nitrogen": 0}, "what": "one periodic stack of amorphous Al₀.₈Ca₀.₂O₁.₄ and 4H-SiC(0001), with two interfaces", "formula": "Al36Ca9C120H24O75Si120", "method": "Quenched from the melt with the learned potential PET-MAD, and partly relaxed in r²SCAN with the channel's inner planes held. The barriers use this stack's line-up, HSE06 edges for the channel, and dielectric-dependent PBE0 edges for the vibrating glass. The channel is two mirrored halves, whose backs are capped with hydrogen and face each other across a gap.", "check_against_measurements": {"summary": "Barriers for holes were compared with 18 photoemission values from three groups, mostly of simple oxides on GaN. A change of insulator within one group's values was 0.63 eV off, against 1.03 eV for predicting no change, but among the metal oxides alone it was hardly better than predicting no change. Barriers for electrons failed the same check (1.6 eV off, no better than no change), and oxynitrides, the interface's own dipole and the other properties are unchecked.", "properties": {"barrier for holes": {"bar": "missed, with an error in a change of 0.63 eV, where 0.5 was allowed and predicting no change gives 1.03", "least_change_taken_as_resolved": "0.65 eV"}}, "failed": {"barrier for electrons": "an error in a change of 1.63 eV, against a bar of 0.50 and 1.60 for predicting no change"}}, "known_limit": "Against 12 measured cases on GaN and SiC, ten of this method's conduction edges were within about 0.8 eV, as often high as low. MgO's was about 3 eV too low, and that of an oxide of Al and Ti 1.5 eV too high. So a change in the barrier for electrons between insulators was no better than predicting none.", "caveats": ["By our own rule, a cell is partly crystallised if its cations' strongest Bragg peak is over half a perfect crystal's. Glassy ones have 0.15 to 0.4 of it, and some lie between.", "The hybrid's gaps of these glasses can miss those of real films by about 2 eV either way. Silica's is 9.9 eV against a measured 8.9 (Afanas'ev and Stesmans, 2000), and MgO's barriers on GaN are 2.3 eV for holes and 0.1 for electrons, against a measured 1.2 and 2.8 (Supardan and colleagues, 2019)."], "against_photoemission": "This very pair wasn't compared. In the check's Al₂O₃ on 4H-SiC, the insulator's conduction edge over the channel's valence edge is 0.82 eV below one group's measured value, and the barrier for holes is 0.71 eV above one group's measured value. This design may miss by another amount.", "quench_ps": 13.8, "partly_crystallised": false, "strongest_bragg_peak_of_the_cations": 0.202, "barriers_ev": {"electrons": 1.421, "holes": 2.428}, "r2scan_gap_at_one_k_point_ev": 2.384, "largest_force_left_ev_angstrom": 0.383, "structure_from_learned_potential": {"lattice_angstrom": [[9.228, 5.328, 0.0], [-9.228, 5.328, 0.0], [0.0, 0.0, 46.418]], "sites_fractional": [["Si", 0.0026, 0.5133, 0.5916], ["Si", 0.1666, 0.8384, 0.5896], ["Si", 0.0018, 0.0037, 0.5888], ["Si", 0.1648, 0.332, 0.5908], ["Si", 0.3267, 0.667, 0.5924], ["Si", 0.337, 0.171, 0.5887], ["Si", 0.504, 0.5083, 0.5915], ["Si", 0.6776, 0.8442, 0.5901], ["Si", 0.5011, 0.0045, 0.5915], ["Si", 0.6656, 0.3352, 0.59], ["Si", 0.8327, 0.672, 0.5878], ["Si", 0.8341, 0.1748, 0.5898], ["C", 0.1686, 0.6723, 0.5763], ["C", 0.336, 0.004, 0.5768], ["C", 0.1694, 0.1696, 0.5766], ["C", 0.3322, 0.5016, 0.579], ["C", 0.5008, 0.835, 0.5796], ["C", 0.5007, 0.3396, 0.5768], ["C", 0.6668, 0.6727, 0.5761], ["C", 0.8386, 0.0095, 0.576], ["C", 0.6658, 0.1683, 0.5765], ["C", 0.8328, 0.5029, 0.577], ["C", 0.0001, 0.8375, 0.5755], ["C", 0.0033, 0.3424, 0.578], ["Si", 0.167, 0.6672, 0.5361], ["Si", 0.3341, 0.0006, 0.536], ["Si", 0.1671, 0.1672, 0.5357], ["Si", 0.3328, 0.5002, 0.5369], ["Si", 0.4997, 0.8335, 0.5371], ["Si", 0.5001, 0.3346, 0.536], ["Si", 0.6663, 0.6675, 0.5358], ["Si", 0.8341, 0.0014, 0.5357], ["Si", 0.6661, 0.1665, 0.5361], ["Si", 0.8334, 0.5001, 0.5361], ["Si", 1.0, 0.834, 0.5354], ["Si", 0.0009, 0.3355, 0.5366], ["C", 0.1667, 0.5, 0.5227], ["C", 0.3333, 0.8333, 0.5227], ["C", 0.1667, 1.0, 0.5227], ["C", 0.3333, 0.3333, 0.5227], ["C", 0.5, 0.6667, 0.5227], ["C", 0.5, 0.1667, 0.5227], ["C", 0.6667, 0.5, 0.5227], ["C", 0.8333, 0.8333, 0.5227], ["C", 0.6667, 1.0, 0.5227], ["C", 0.8333, 0.3333, 0.5227], ["C", 0.0, 0.6667, 0.5227], ["C", 0.0, 0.1667, 0.5227], ["Si", 0.1667, 0.5, 0.4819], ["Si", 0.3333, 0.8333, 0.4819], ["Si", 0.1667, 1.0, 0.4819], ["Si", 0.3333, 0.3333, 0.4819], ["Si", 0.5, 0.6667, 0.4819], ["Si", 0.5, 0.1667, 0.4819], ["Si", 0.6667, 0.5, 0.4819], ["Si", 0.8333, 0.8333, 0.4819], ["Si", 0.6667, 1.0, 0.4819], ["Si", 0.8333, 0.3333, 0.4819], ["Si", 0.0, 0.6667, 0.4819], ["Si", 0.0, 0.1667, 0.4819], ["C", 0.1667, 0.6667, 0.4683], ["C", 0.3333, 0.0, 0.4683], ["C", 0.1667, 0.1667, 0.4683], ["C", 0.3333, 0.5, 0.4683], ["C", 0.5, 0.8333, 0.4683], ["C", 0.5, 0.3333, 0.4683], ["C", 0.6667, 0.6667, 0.4683], ["C", 0.8333, 0.0, 0.4683], ["C", 0.6667, 0.1667, 0.4683], ["C", 0.8333, 0.5, 0.4683], ["C", 0.0, 0.8333, 0.4683], ["C", 0.0, 0.3333, 0.4683], ["Si", 0.1667, 0.6667, 0.4276], ["Si", 0.3333, 0.0, 0.4276], ["Si", 0.1667, 0.1667, 0.4276], ["Si", 0.3333, 0.5, 0.4276], ["Si", 0.5, 0.8333, 0.4276], ["Si", 0.5, 0.3333, 0.4276], ["Si", 0.6667, 0.6667, 0.4276], ["Si", 0.8333, 0.0, 0.4276], ["Si", 0.6667, 0.1667, 0.4276], ["Si", 0.8333, 0.5, 0.4276], ["Si", 0.0, 0.8333, 0.4276], ["Si", 0.0, 0.3333, 0.4276], ["C", 1.0, 0.5, 0.4142], ["C", 0.1667, 0.8333, 0.4142], ["C", 0.0, 0.0, 0.4142], ["C", 0.1667, 0.3333, 0.4142], ["C", 0.3333, 0.6667, 0.4142], ["C", 0.3333, 0.1667, 0.4142], ["C", 0.5, 0.5, 0.4142], ["C", 0.6667, 0.8333, 0.4142], ["C", 0.5, 1.0, 0.4142], ["C", 0.6667, 0.3333, 0.4142], ["C", 0.8333, 0.6667, 0.4142], ["C", 0.8333, 0.1667, 0.4142], ["Si", 1.0, 0.5, 0.3734], ["Si", 0.1667, 0.8333, 0.3734], ["Si", 0.0, 0.0, 0.3734], ["Si", 0.1667, 0.3333, 0.3734], ["Si", 0.3333, 0.6667, 0.3734], ["Si", 0.3333, 0.1667, 0.3734], ["Si", 0.5, 0.5, 0.3734], ["Si", 0.6667, 0.8333, 0.3734], ["Si", 0.5, 1.0, 0.3734], ["Si", 0.6667, 0.3333, 0.3734], ["Si", 0.8333, 0.6667, 0.3734], ["Si", 0.8333, 0.1667, 0.3734], ["C", 0.1667, 0.6667, 0.3598], ["C", 0.3333, 0.0, 0.3598], ["C", 0.1667, 0.1667, 0.3598], ["C", 0.3333, 0.5, 0.3598], ["C", 0.5, 0.8333, 0.3598], ["C", 0.5, 0.3333, 0.3598], ["C", 0.6667, 0.6667, 0.3598], ["C", 0.8333, 0.0, 0.3598], ["C", 0.6667, 0.1667, 0.3598], ["C", 0.8333, 0.5, 0.3598], ["C", 0.0, 0.8333, 0.3598], ["C", 0.0, 0.3333, 0.3598], ["H", 0.1667, 0.6667, 0.3368], ["H", 0.3333, 0.0, 0.3368], ["H", 0.1667, 0.1667, 0.3368], ["H", 0.3333, 0.5, 0.3368], ["H", 0.5, 0.8333, 0.3368], ["H", 0.5, 0.3333, 0.3368], ["H", 0.6667, 0.6667, 0.3368], ["H", 0.8333, 0.0, 0.3368], ["H", 0.6667, 0.1667, 0.3368], ["H", 0.8333, 0.5, 0.3368], ["H", 0.0, 0.8333, 0.3368], ["H", 0.0, 0.3333, 0.3368], ["Si", 0.9971, 0.4929, 0.0016], ["Si", 0.1662, 0.8261, 0.0011], ["Si", 0.999, 0.9975, 0.0008], ["Si", 0.1676, 0.3351, 0.9992], ["Si", 0.3367, 0.6677, 0.9995], ["Si", 0.3274, 0.1611, 0.9991], ["Si", 0.5024, 0.4979, 0.0003], ["Si", 0.6663, 0.8301, 0.9991], ["Si", 0.5013, 0.9996, 0.9999], ["Si", 0.6612, 0.3294, 0.0008], ["Si", 0.8349, 0.6637, 0.9981], ["Si", 0.8326, 0.1633, 0.9993], ["C", 0.167, 0.6619, 0.0141], ["C", 0.3312, 0.997, 0.0129], ["C", 0.165, 0.165, 0.0129], ["C", 0.3355, 0.5009, 0.0129], ["C", 0.5023, 0.8332, 0.0135], ["C", 0.4935, 0.3272, 0.0138], ["C", 0.6697, 0.666, 0.0126], ["C", 0.8324, 0.9969, 0.0133], ["C", 0.6674, 0.1651, 0.0132], ["C", 0.8305, 0.4974, 0.0136], ["C", 0.0006, 0.8307, 0.0129], ["C", 0.9986, 0.3281, 0.0136], ["Si", 0.1671, 0.666, 0.0546], ["Si", 0.333, 0.9998, 0.0542], ["Si", 0.1667, 0.1667, 0.0541], ["Si", 0.3337, 0.5005, 0.0539], ["Si", 0.5007, 0.8333, 0.0541], ["Si", 0.4983, 0.3319, 0.0544], ["Si", 0.6675, 0.6667, 0.0538], ["Si", 0.8329, 0.9995, 0.0542], ["Si", 0.6671, 0.1664, 0.0541], ["Si", 0.8325, 0.4999, 0.0542], ["Si", 0.9998, 0.8326, 0.0542], ["Si", 0.9995, 0.3321, 0.0543], ["C", 0.1667, 0.5, 0.0677], ["C", 0.3333, 0.8333, 0.0677], ["C", 0.1667, 1.0, 0.0677], ["C", 0.3333, 0.3333, 0.0677], ["C", 0.5, 0.6667, 0.0677], ["C", 0.5, 0.1667, 0.0677], ["C", 0.6667, 0.5, 0.0677], ["C", 0.8333, 0.8333, 0.0677], ["C", 0.6667, 1.0, 0.0677], ["C", 0.8333, 0.3333, 0.0677], ["C", 0.0, 0.6667, 0.0677], ["C", 0.0, 0.1667, 0.0677], ["Si", 0.1667, 0.5, 0.1085], ["Si", 0.3333, 0.8333, 0.1085], ["Si", 0.1667, 1.0, 0.1085], ["Si", 0.3333, 0.3333, 0.1085], ["Si", 0.5, 0.6667, 0.1085], ["Si", 0.5, 0.1667, 0.1085], ["Si", 0.6667, 0.5, 0.1085], ["Si", 0.8333, 0.8333, 0.1085], ["Si", 0.6667, 1.0, 0.1085], ["Si", 0.8333, 0.3333, 0.1085], ["Si", 0.0, 0.6667, 0.1085], ["Si", 0.0, 0.1667, 0.1085], ["C", 0.1667, 0.6667, 0.1221], ["C", 0.3333, 0.0, 0.1221], ["C", 0.1667, 0.1667, 0.1221], ["C", 0.3333, 0.5, 0.1221], ["C", 0.5, 0.8333, 0.1221], ["C", 0.5, 0.3333, 0.1221], ["C", 0.6667, 0.6667, 0.1221], ["C", 0.8333, 0.0, 0.1221], ["C", 0.6667, 0.1667, 0.1221], ["C", 0.8333, 0.5, 0.1221], ["C", 0.0, 0.8333, 0.1221], ["C", 0.0, 0.3333, 0.1221], ["Si", 0.1667, 0.6667, 0.1627], ["Si", 0.3333, 0.0, 0.1627], ["Si", 0.1667, 0.1667, 0.1627], ["Si", 0.3333, 0.5, 0.1627], ["Si", 0.5, 0.8333, 0.1627], ["Si", 0.5, 0.3333, 0.1627], ["Si", 0.6667, 0.6667, 0.1627], ["Si", 0.8333, 0.0, 0.1627], ["Si", 0.6667, 0.1667, 0.1627], ["Si", 0.8333, 0.5, 0.1627], ["Si", 0.0, 0.8333, 0.1627], ["Si", 0.0, 0.3333, 0.1627], ["C", 1.0, 0.5, 0.1762], ["C", 0.1667, 0.8333, 0.1762], ["C", 0.0, 0.0, 0.1762], ["C", 0.1667, 0.3333, 0.1762], ["C", 0.3333, 0.6667, 0.1762], ["C", 0.3333, 0.1667, 0.1762], ["C", 0.5, 0.5, 0.1762], ["C", 0.6667, 0.8333, 0.1762], ["C", 0.5, 1.0, 0.1762], ["C", 0.6667, 0.3333, 0.1762], ["C", 0.8333, 0.6667, 0.1762], ["C", 0.8333, 0.1667, 0.1762], ["Si", 1.0, 0.5, 0.217], ["Si", 0.1667, 0.8333, 0.217], ["Si", 0.0, 0.0, 0.217], ["Si", 0.1667, 0.3333, 0.217], ["Si", 0.3333, 0.6667, 0.217], ["Si", 0.3333, 0.1667, 0.217], ["Si", 0.5, 0.5, 0.217], ["Si", 0.6667, 0.8333, 0.217], ["Si", 0.5, 1.0, 0.217], ["Si", 0.6667, 0.3333, 0.217], ["Si", 0.8333, 0.6667, 0.217], ["Si", 0.8333, 0.1667, 0.217], ["C", 0.1667, 0.6667, 0.2306], ["C", 0.3333, 0.0, 0.2306], ["C", 0.1667, 0.1667, 0.2306], ["C", 0.3333, 0.5, 0.2306], ["C", 0.5, 0.8333, 0.2306], ["C", 0.5, 0.3333, 0.2306], ["C", 0.6667, 0.6667, 0.2306], ["C", 0.8333, 0.0, 0.2306], ["C", 0.6667, 0.1667, 0.2306], ["C", 0.8333, 0.5, 0.2306], ["C", 0.0, 0.8333, 0.2306], ["C", 0.0, 0.3333, 0.2306], ["H", 0.1667, 0.6667, 0.2536], ["H", 0.3333, 0.0, 0.2536], ["H", 0.1667, 0.1667, 0.2536], ["H", 0.3333, 0.5, 0.2536], ["H", 0.5, 0.8333, 0.2536], ["H", 0.5, 0.3333, 0.2536], ["H", 0.6667, 0.6667, 0.2536], ["H", 0.8333, 0.0, 0.2536], ["H", 0.6667, 0.1667, 0.2536], ["H", 0.8333, 0.5, 0.2536], ["H", 0.0, 0.8333, 0.2536], ["H", 0.0, 0.3333, 0.2536], ["O", 0.1172, 0.1731, 0.9184], ["Al", 0.5021, 0.1734, 0.6423], ["Al", 0.2276, 0.1452, 0.8543], ["Ca", 0.4803, 0.6372, 0.9283], ["Al", 0.991, 0.3931, 0.7038], ["O", 0.4965, 0.0146, 0.6275], ["O", 0.2294, 0.7718, 0.8191], ["O", 0.8399, 0.1865, 0.8423], ["Ca", 0.1072, 0.6351, 0.7766], ["O", 0.3537, 0.3765, 0.7981], ["O", 0.1468, 0.2945, 0.6271], ["Al", 0.3752, 0.5216, 0.777], ["O", 0.098, 0.9009, 0.9155], ["O", 0.0792, 0.1737, 0.8626], ["Al", 0.1902, 0.2137, 0.7917], ["Al", 0.1796, 0.1517, 0.6433], ["Al", 0.0354, 0.1165, 0.7015], ["O", 0.6893, 0.7553, 0.6716], ["O", 0.8283, 0.1471, 0.9636], ["Al", 0.2967, 0.9308, 0.746], ["O", 0.8264, 0.3854, 0.7073], ["O", 0.679, 0.8367, 0.9632], ["O", 0.3809, 0.3831, 0.9221], ["O", 0.9514, 0.5584, 0.9155], ["O", 0.0889, 0.6881, 0.6741], ["Al", 0.8197, 0.5146, 0.7322], ["O", 0.1123, 0.4657, 0.8544], ["O", 0.6323, 0.3446, 0.8015], ["O", 0.1217, 0.5201, 0.7266], ["O", 0.7953, 0.7785, 0.7596], ["O", 0.5277, 0.6716, 0.7892], ["Al", 0.6722, 0.377, 0.6895], ["O", 0.1984, 0.2334, 0.753], ["Al", 0.0688, 0.8243, 0.6961], ["O", 0.7433, 0.5245, 0.6679], ["O", 0.6334, 0.4465, 0.7218], ["O", 0.232, 0.521, 0.9127], ["O", 0.0104, 0.5474, 0.6263], ["Ca", 0.8435, 0.7091, 0.9026], ["Ca", 0.6453, 0.6651, 0.7205], ["Al", 0.2048, 0.3596, 0.9284], ["O", 0.6121, 0.5833, 0.89], ["Al", 0.996, 0.7066, 0.6437], ["Al", 0.0258, 0.2845, 0.8409], ["Al", 0.1422, 0.0489, 0.9388], ["O", 0.4868, 0.9929, 0.9651], ["O", 0.0288, 0.2112, 0.8048], ["O", 0.1285, 0.8668, 0.7656], ["O", 0.9927, 0.9969, 0.9643], ["Al", 0.98, 0.2476, 0.6479], ["O", 0.1965, 0.1807, 0.6801], ["O", 0.9649, 0.3053, 0.9022], ["Ca", 0.3664, 0.2031, 0.7192], ["Al", 0.9712, 0.1453, 0.8947], ["O", 0.7113, 0.8655, 0.6247], ["O", 0.8687, 0.5155, 0.7664], ["O", 0.644, 0.3177, 0.6243], ["Al", 0.079, 0.5041, 0.894], ["O", 0.0558, 0.4085, 0.6684], ["O", 0.337, 0.1673, 0.626], ["O", 0.934, 0.697, 0.7213], ["O", 0.8336, 0.683, 0.6234], ["Al", 0.971, 0.8406, 0.7475], ["Ca", 0.5092, 0.8765, 0.7955], ["Al", 0.495, 0.3953, 0.8931], ["Al", 0.8573, 0.9063, 0.6528], ["O", 0.3803, 0.5401, 0.7362], ["O", 0.445, 0.038, 0.8115], ["O", 0.695, 0.116, 0.7847], ["O", 0.1669, 0.8056, 0.9645], ["O", 0.1937, 0.4797, 0.7767], ["O", 0.1706, 0.3422, 0.965], ["Ca", 0.5321, 0.4511, 0.828], ["Al", 0.8199, 0.1058, 0.8084], ["O", 0.3095, 0.6601, 0.6279], ["O", 0.3403, 0.8591, 0.9125], ["O", 0.316, 0.1584, 0.9618], ["O", 0.8377, 0.1876, 0.6246], ["O", 0.8374, 0.9822, 0.9111], ["Ca", 0.784, 0.3111, 0.9301], ["Al", 0.563, 0.1707, 0.7872], ["O", 0.4408, 0.1063, 0.7554], ["O", 0.5223, 0.5278, 0.6265], ["O", 0.2423, 0.9432, 0.7108], ["O", 0.3344, 0.6762, 0.6848], ["Al", 0.3442, 0.843, 0.9486], ["O", 0.8613, 0.6695, 0.9626], ["Al", 0.1572, 0.3741, 0.7447], ["O", 0.5228, 0.2151, 0.6785], ["Al", 0.2707, 0.9565, 0.8235], ["O", 0.3914, 0.2997, 0.8632], ["O", 0.9916, 0.4914, 0.9667], ["O", 0.013, 0.0149, 0.6247], ["Al", 0.7203, 0.7571, 0.7944], ["O", 0.5768, 0.3191, 0.914], ["Al", 0.1809, 0.6035, 0.6586], ["Al", 0.4927, 0.3315, 0.9466], ["O", 0.3428, 0.7906, 0.748], ["O", 0.9772, 0.8437, 0.6656], ["O", 0.0005, 0.9607, 0.7188], ["Al", 0.1076, 0.6212, 0.8404], ["O", 0.2363, 0.9814, 0.8616], ["O", 0.2096, 0.0913, 0.8162], ["O", 0.1516, 0.8374, 0.6238], ["O", 0.1174, 0.6865, 0.8754], ["Al", 0.3076, 0.6532, 0.7224], ["Al", 0.0018, 0.6409, 0.9493], ["Al", 0.8281, 0.9936, 0.9483], ["O", 0.3494, 0.6911, 0.9642], ["Al", 0.2081, 0.862, 0.8915], ["O", 0.6373, 0.3203, 0.9662], ["Al", 0.8015, 0.504, 0.8012], ["Al", 0.6769, 0.6121, 0.6483], ["O", 0.7517, 0.6326, 0.8127], ["Ca", 0.5138, 0.8188, 0.6535], ["O", 0.0169, 0.2551, 0.7189], ["O", 0.7476, 0.9185, 0.8085], ["O", 0.9179, 0.0853, 0.6701], ["O", 0.9588, 0.5428, 0.8188], ["O", 0.5156, 0.493, 0.9656]]}, "structure_after_r2scan": {"lattice_angstrom": [[9.228, 5.328, 0.0], [-9.228, 5.328, 0.0], [0.0, 0.0, 46.418]], "sites_fractional": [["Si", 0.0024, 0.5112, 0.5917], ["Si", 0.1666, 0.8373, 0.5897], ["Si", 0.0005, 0.0015, 0.5892], ["Si", 0.164, 0.3297, 0.591], ["Si", 0.3261, 0.6652, 0.5926], ["Si", 0.3362, 0.1695, 0.5892], ["Si", 0.5022, 0.5067, 0.5914], ["Si", 0.6763, 0.8422, 0.5902], ["Si", 0.5004, 0.0032, 0.5917], ["Si", 0.6647, 0.3337, 0.5906], ["Si", 0.8302, 0.6674, 0.5887], ["Si", 0.833, 0.1729, 0.5901], ["C", 0.1681, 0.6712, 0.5764], ["C", 0.3353, 0.0031, 0.5769], ["C", 0.1685, 0.1675, 0.5768], ["C", 0.3307, 0.4997, 0.5789], ["C", 0.5, 0.8337, 0.5797], ["C", 0.4999, 0.3381, 0.577], ["C", 0.6667, 0.671, 0.5763], ["C", 0.8378, 0.008, 0.5761], ["C", 0.6654, 0.1675, 0.5767], ["C", 0.832, 0.5006, 0.5772], ["C", 0.9978, 0.8344, 0.5761], ["C", 0.0027, 0.3405, 0.5782], ["Si", 0.167, 0.6671, 0.5362], ["Si", 0.334, 0.0004, 0.5362], ["Si", 0.1671, 0.1668, 0.5359], ["Si", 0.3324, 0.4997, 0.537], ["Si", 0.4996, 0.8332, 0.5372], ["Si", 0.4999, 0.3343, 0.5363], ["Si", 0.6665, 0.6672, 0.536], ["Si", 0.8341, 0.0013, 0.5359], ["Si", 0.6661, 0.1664, 0.5363], ["Si", 0.8332, 0.4996, 0.5363], ["Si", 0.9993, 0.8333, 0.5358], ["Si", 0.001, 0.3353, 0.5367], ["C", 0.1667, 0.5, 0.5227], ["C", 0.3333, 0.8333, 0.5227], ["C", 0.1667, 1.0, 0.5227], ["C", 0.3333, 0.3333, 0.5227], ["C", 0.5, 0.6667, 0.5227], ["C", 0.5, 0.1667, 0.5227], ["C", 0.6667, 0.5, 0.5227], ["C", 0.8333, 0.8333, 0.5227], ["C", 0.6667, 1.0, 0.5227], ["C", 0.8333, 0.3333, 0.5227], ["C", 0.0, 0.6667, 0.5227], ["C", 0.0, 0.1667, 0.5227], ["Si", 0.1667, 0.5, 0.4819], ["Si", 0.3333, 0.8333, 0.4819], ["Si", 0.1667, 1.0, 0.4819], ["Si", 0.3333, 0.3333, 0.4819], ["Si", 0.5, 0.6667, 0.4819], ["Si", 0.5, 0.1667, 0.4819], ["Si", 0.6667, 0.5, 0.4819], ["Si", 0.8333, 0.8333, 0.4819], ["Si", 0.6667, 1.0, 0.4819], ["Si", 0.8333, 0.3333, 0.4819], ["Si", 0.0, 0.6667, 0.4819], ["Si", 0.0, 0.1667, 0.4819], ["C", 0.1667, 0.6667, 0.4683], ["C", 0.3333, 0.0, 0.4683], ["C", 0.1667, 0.1667, 0.4683], ["C", 0.3333, 0.5, 0.4683], ["C", 0.5, 0.8333, 0.4683], ["C", 0.5, 0.3333, 0.4683], ["C", 0.6667, 0.6667, 0.4683], ["C", 0.8333, 0.0, 0.4683], ["C", 0.6667, 0.1667, 0.4683], ["C", 0.8333, 0.5, 0.4683], ["C", 0.0, 0.8333, 0.4683], ["C", 0.0, 0.3333, 0.4683], ["Si", 0.1667, 0.6667, 0.4276], ["Si", 0.3333, 0.0, 0.4276], ["Si", 0.1667, 0.1667, 0.4276], ["Si", 0.3333, 0.5, 0.4276], ["Si", 0.5, 0.8333, 0.4276], ["Si", 0.5, 0.3333, 0.4276], ["Si", 0.6667, 0.6667, 0.4276], ["Si", 0.8333, 0.0, 0.4276], ["Si", 0.6667, 0.1667, 0.4276], ["Si", 0.8333, 0.5, 0.4276], ["Si", 0.0, 0.8333, 0.4276], ["Si", 0.0, 0.3333, 0.4276], ["C", 1.0, 0.5, 0.4142], ["C", 0.1667, 0.8333, 0.4142], ["C", 0.0, 0.0, 0.4142], ["C", 0.1667, 0.3333, 0.4142], ["C", 0.3333, 0.6667, 0.4142], ["C", 0.3333, 0.1667, 0.4142], ["C", 0.5, 0.5, 0.4142], ["C", 0.6667, 0.8333, 0.4142], ["C", 0.5, 1.0, 0.4142], ["C", 0.6667, 0.3333, 0.4142], ["C", 0.8333, 0.6667, 0.4142], ["C", 0.8333, 0.1667, 0.4142], ["Si", 1.0, 0.5, 0.3734], ["Si", 0.1667, 0.8333, 0.3734], ["Si", 0.0, 0.0, 0.3734], ["Si", 0.1667, 0.3333, 0.3734], ["Si", 0.3333, 0.6667, 0.3734], ["Si", 0.3333, 0.1667, 0.3734], ["Si", 0.5, 0.5, 0.3734], ["Si", 0.6667, 0.8333, 0.3734], ["Si", 0.5, 1.0, 0.3734], ["Si", 0.6667, 0.3333, 0.3734], ["Si", 0.8333, 0.6667, 0.3734], ["Si", 0.8333, 0.1667, 0.3734], ["C", 0.1667, 0.6667, 0.3598], ["C", 0.3333, 0.0, 0.3598], ["C", 0.1667, 0.1667, 0.3598], ["C", 0.3333, 0.5, 0.3598], ["C", 0.5, 0.8333, 0.3598], ["C", 0.5, 0.3333, 0.3598], ["C", 0.6667, 0.6667, 0.3598], ["C", 0.8333, 0.0, 0.3598], ["C", 0.6667, 0.1667, 0.3598], ["C", 0.8333, 0.5, 0.3598], ["C", 0.0, 0.8333, 0.3598], ["C", 0.0, 0.3333, 0.3598], ["H", 0.1667, 0.6667, 0.3368], ["H", 0.3333, 0.0, 0.3368], ["H", 0.1667, 0.1667, 0.3368], ["H", 0.3333, 0.5, 0.3368], ["H", 0.5, 0.8333, 0.3368], ["H", 0.5, 0.3333, 0.3368], ["H", 0.6667, 0.6667, 0.3368], ["H", 0.8333, 0.0, 0.3368], ["H", 0.6667, 0.1667, 0.3368], ["H", 0.8333, 0.5, 0.3368], ["H", 0.0, 0.8333, 0.3368], ["H", 0.0, 0.3333, 0.3368], ["Si", 0.9968, 0.4945, 0.0007], ["Si", 0.1645, 0.8252, 0.0008], ["Si", 0.9995, 0.9978, 0.0006], ["Si", 0.1685, 0.3353, 0.9988], ["Si", 0.3357, 0.6675, 1.0], ["Si", 0.3281, 0.1618, 0.9992], ["Si", 0.5017, 0.497, 0.0005], ["Si", 0.6658, 0.8301, 0.9997], ["Si", 0.5, 0.999, 0.9998], ["Si", 0.6627, 0.3308, 0.0008], ["Si", 0.8344, 0.6633, 0.9988], ["Si", 0.8325, 0.1636, 0.9995], ["C", 0.1662, 0.6619, 0.014], ["C", 0.3303, 0.9967, 0.0128], ["C", 0.1652, 0.1655, 0.0128], ["C", 0.3352, 0.5006, 0.013], ["C", 0.5018, 0.8332, 0.0137], ["C", 0.4944, 0.3273, 0.0139], ["C", 0.6685, 0.6652, 0.0129], ["C", 0.8329, 0.997, 0.0133], ["C", 0.6669, 0.1651, 0.0131], ["C", 0.8309, 0.4972, 0.014], ["C", 0.0005, 0.8315, 0.013], ["C", 0.9995, 0.3296, 0.013], ["Si", 0.1667, 0.6657, 0.0544], ["Si", 0.3326, 0.9996, 0.054], ["Si", 0.1666, 0.1667, 0.0539], ["Si", 0.3336, 0.5004, 0.0539], ["Si", 0.5006, 0.8333, 0.0541], ["Si", 0.4983, 0.3318, 0.0543], ["Si", 0.6672, 0.6665, 0.0538], ["Si", 0.8331, 0.9995, 0.0541], ["Si", 0.6669, 0.1663, 0.054], ["Si", 0.8326, 0.4996, 0.0542], ["Si", 0.0, 0.8328, 0.0541], ["Si", 0.9998, 0.3325, 0.0539], ["C", 0.1667, 0.5, 0.0677], ["C", 0.3333, 0.8333, 0.0677], ["C", 0.1667, 1.0, 0.0677], ["C", 0.3333, 0.3333, 0.0677], ["C", 0.5, 0.6667, 0.0677], ["C", 0.5, 0.1667, 0.0677], ["C", 0.6667, 0.5, 0.0677], ["C", 0.8333, 0.8333, 0.0677], ["C", 0.6667, 1.0, 0.0677], ["C", 0.8333, 0.3333, 0.0677], ["C", 0.0, 0.6667, 0.0677], ["C", 0.0, 0.1667, 0.0677], ["Si", 0.1667, 0.5, 0.1085], ["Si", 0.3333, 0.8333, 0.1085], ["Si", 0.1667, 1.0, 0.1085], ["Si", 0.3333, 0.3333, 0.1085], ["Si", 0.5, 0.6667, 0.1085], ["Si", 0.5, 0.1667, 0.1085], ["Si", 0.6667, 0.5, 0.1085], ["Si", 0.8333, 0.8333, 0.1085], ["Si", 0.6667, 1.0, 0.1085], ["Si", 0.8333, 0.3333, 0.1085], ["Si", 0.0, 0.6667, 0.1085], ["Si", 0.0, 0.1667, 0.1085], ["C", 0.1667, 0.6667, 0.1221], ["C", 0.3333, 0.0, 0.1221], ["C", 0.1667, 0.1667, 0.1221], ["C", 0.3333, 0.5, 0.1221], ["C", 0.5, 0.8333, 0.1221], ["C", 0.5, 0.3333, 0.1221], ["C", 0.6667, 0.6667, 0.1221], ["C", 0.8333, 0.0, 0.1221], ["C", 0.6667, 0.1667, 0.1221], ["C", 0.8333, 0.5, 0.1221], ["C", 0.0, 0.8333, 0.1221], ["C", 0.0, 0.3333, 0.1221], ["Si", 0.1667, 0.6667, 0.1627], ["Si", 0.3333, 0.0, 0.1627], ["Si", 0.1667, 0.1667, 0.1627], ["Si", 0.3333, 0.5, 0.1627], ["Si", 0.5, 0.8333, 0.1627], ["Si", 0.5, 0.3333, 0.1627], ["Si", 0.6667, 0.6667, 0.1627], ["Si", 0.8333, 0.0, 0.1627], ["Si", 0.6667, 0.1667, 0.1627], ["Si", 0.8333, 0.5, 0.1627], ["Si", 0.0, 0.8333, 0.1627], ["Si", 0.0, 0.3333, 0.1627], ["C", 1.0, 0.5, 0.1762], ["C", 0.1667, 0.8333, 0.1762], ["C", 0.0, 0.0, 0.1762], ["C", 0.1667, 0.3333, 0.1762], ["C", 0.3333, 0.6667, 0.1762], ["C", 0.3333, 0.1667, 0.1762], ["C", 0.5, 0.5, 0.1762], ["C", 0.6667, 0.8333, 0.1762], ["C", 0.5, 1.0, 0.1762], ["C", 0.6667, 0.3333, 0.1762], ["C", 0.8333, 0.6667, 0.1762], ["C", 0.8333, 0.1667, 0.1762], ["Si", 1.0, 0.5, 0.217], ["Si", 0.1667, 0.8333, 0.217], ["Si", 0.0, 0.0, 0.217], ["Si", 0.1667, 0.3333, 0.217], ["Si", 0.3333, 0.6667, 0.217], ["Si", 0.3333, 0.1667, 0.217], ["Si", 0.5, 0.5, 0.217], ["Si", 0.6667, 0.8333, 0.217], ["Si", 0.5, 1.0, 0.217], ["Si", 0.6667, 0.3333, 0.217], ["Si", 0.8333, 0.6667, 0.217], ["Si", 0.8333, 0.1667, 0.217], ["C", 0.1667, 0.6667, 0.2306], ["C", 0.3333, 0.0, 0.2306], ["C", 0.1667, 0.1667, 0.2306], ["C", 0.3333, 0.5, 0.2306], ["C", 0.5, 0.8333, 0.2306], ["C", 0.5, 0.3333, 0.2306], ["C", 0.6667, 0.6667, 0.2306], ["C", 0.8333, 0.0, 0.2306], ["C", 0.6667, 0.1667, 0.2306], ["C", 0.8333, 0.5, 0.2306], ["C", 0.0, 0.8333, 0.2306], ["C", 0.0, 0.3333, 0.2306], ["H", 0.1667, 0.6667, 0.2536], ["H", 0.3333, 0.0, 0.2536], ["H", 0.1667, 0.1667, 0.2536], ["H", 0.3333, 0.5, 0.2536], ["H", 0.5, 0.8333, 0.2536], ["H", 0.5, 0.3333, 0.2536], ["H", 0.6667, 0.6667, 0.2536], ["H", 0.8333, 0.0, 0.2536], ["H", 0.6667, 0.1667, 0.2536], ["H", 0.8333, 0.5, 0.2536], ["H", 0.0, 0.8333, 0.2536], ["H", 0.0, 0.3333, 0.2536], ["O", 0.1269, 0.1752, 0.9174], ["Al", 0.5029, 0.1726, 0.6429], ["Al", 0.2073, 0.1185, 0.8531], ["Ca", 0.4841, 0.6429, 0.9319], ["Al", 0.9869, 0.3823, 0.7037], ["O", 0.4965, 0.0144, 0.6276], ["O", 0.2175, 0.753, 0.8173], ["O", 0.836, 0.1884, 0.8375], ["Ca", 0.1155, 0.6331, 0.7748], ["O", 0.3523, 0.3573, 0.7945], ["O", 0.1453, 0.2902, 0.6274], ["Al", 0.378, 0.5109, 0.7753], ["O", 0.1151, 0.905, 0.9156], ["O", 0.063, 0.1548, 0.8612], ["Al", 0.1873, 0.197, 0.7899], ["Al", 0.178, 0.1481, 0.644], ["Al", 0.0259, 0.1039, 0.7028], ["O", 0.687, 0.759, 0.6713], ["O", 0.8278, 0.1463, 0.9641], ["Al", 0.2894, 0.9222, 0.7455], ["O", 0.8275, 0.3848, 0.7076], ["O", 0.6772, 0.8364, 0.9639], ["O", 0.3997, 0.3933, 0.9197], ["O", 0.9479, 0.5483, 0.914], ["O", 0.0831, 0.6804, 0.6743], ["Al", 0.8166, 0.499, 0.7361], ["O", 0.117, 0.4539, 0.8519], ["O", 0.6264, 0.3331, 0.8026], ["O", 0.1242, 0.4996, 0.7269], ["O", 0.7835, 0.7553, 0.7599], ["O", 0.516, 0.6542, 0.7939], ["Al", 0.6616, 0.3645, 0.6931], ["O", 0.1817, 0.2158, 0.751], ["Al", 0.0594, 0.8129, 0.6969], ["O", 0.6885, 0.5134, 0.6749], ["O", 0.6288, 0.4211, 0.7275], ["O", 0.2362, 0.5163, 0.9127], ["O", 0.0117, 0.5464, 0.6265], ["Ca", 0.856, 0.6238, 0.8737], ["Ca", 0.6491, 0.6452, 0.7171], ["Al", 0.2209, 0.3601, 0.9281], ["O", 0.624, 0.5207, 0.8746], ["Al", 0.0018, 0.7094, 0.6432], ["Al", 0.0204, 0.2721, 0.8389], ["Al", 0.1445, 0.0467, 0.9386], ["O", 0.4835, 0.9901, 0.9651], ["O", 0.0259, 0.2006, 0.8019], ["O", 0.1224, 0.8577, 0.7659], ["O", 0.9943, 0.9986, 0.964], ["Al", 0.9777, 0.2407, 0.6481], ["O", 0.1882, 0.1724, 0.6812], ["O", 0.9637, 0.3035, 0.9002], ["Ca", 0.3591, 0.1949, 0.7196], ["Al", 0.9748, 0.1456, 0.8953], ["O", 0.7094, 0.8615, 0.6247], ["O", 0.8762, 0.5021, 0.7702], ["O", 0.644, 0.3187, 0.6251], ["Al", 0.082, 0.4966, 0.8946], ["O", 0.0532, 0.4007, 0.6686], ["O", 0.3366, 0.1667, 0.6266], ["O", 0.9308, 0.6805, 0.7232], ["O", 0.8276, 0.6678, 0.6249], ["Al", 0.9614, 0.8267, 0.7483], ["Ca", 0.5071, 0.8663, 0.7941], ["Al", 0.4912, 0.3616, 0.8902], ["Al", 0.8532, 0.9025, 0.6531], ["O", 0.4126, 0.561, 0.7369], ["O", 0.4361, 0.0216, 0.8107], ["O", 0.6866, 0.1068, 0.7823], ["O", 0.1633, 0.8034, 0.9642], ["O", 0.1951, 0.4707, 0.7764], ["O", 0.1783, 0.3434, 0.9644], ["Ca", 0.5192, 0.4431, 0.8287], ["Al", 0.8148, 0.0985, 0.8053], ["O", 0.308, 0.6575, 0.6281], ["O", 0.3442, 0.8496, 0.9122], ["O", 0.3176, 0.1605, 0.9618], ["O", 0.8361, 0.1847, 0.6249], ["O", 0.8339, 0.9957, 0.9119], ["Ca", 0.7807, 0.299, 0.9303], ["Al", 0.5543, 0.1608, 0.787], ["O", 0.4299, 0.0968, 0.7556], ["O", 0.517, 0.5267, 0.6261], ["O", 0.2334, 0.9353, 0.7107], ["O", 0.3278, 0.6653, 0.6848], ["Al", 0.3402, 0.8409, 0.9486], ["O", 0.8571, 0.6678, 0.9639], ["Al", 0.1204, 0.3433, 0.7481], ["O", 0.5204, 0.2032, 0.6796], ["Al", 0.2596, 0.9388, 0.8216], ["O", 0.3703, 0.2667, 0.8623], ["O", 0.989, 0.4962, 0.9659], ["O", 0.0119, 0.011, 0.6253], ["Al", 0.7102, 0.7427, 0.7946], ["O", 0.5637, 0.2885, 0.9143], ["Al", 0.1773, 0.5965, 0.6586], ["Al", 0.4959, 0.3294, 0.9461], ["O", 0.3318, 0.7793, 0.7474], ["O", 0.9702, 0.8342, 0.6661], ["O", 0.9861, 0.9426, 0.719], ["Al", 0.1083, 0.6076, 0.8404], ["O", 0.2191, 0.9558, 0.8596], ["O", 0.1946, 0.0701, 0.8148], ["O", 0.1545, 0.8397, 0.624], ["O", 0.1234, 0.6756, 0.8756], ["Al", 0.3118, 0.6407, 0.7226], ["Al", 0.9893, 0.6406, 0.9473], ["Al", 0.8271, 0.9923, 0.9487], ["O", 0.3481, 0.6903, 0.9646], ["Al", 0.2123, 0.8552, 0.8915], ["O", 0.6422, 0.3257, 0.9662], ["Al", 0.7945, 0.4924, 0.8039], ["Al", 0.667, 0.6099, 0.6487], ["O", 0.7473, 0.6248, 0.8138], ["Ca", 0.5106, 0.8176, 0.6545], ["O", 0.9893, 0.2329, 0.7203], ["O", 0.7448, 0.9116, 0.8061], ["O", 0.9146, 0.0795, 0.6704], ["O", 0.9318, 0.5426, 0.8294], ["O", 0.5109, 0.4888, 0.9657]]}, "definitions": "The barrier for holes is the channel's valence edge less the insulator's, and that for electrons is the insulator's conduction edge less the channel's. By our own rule, the glass's valence edge passes over one filled level for every 20 anions, which in oxides usually puts it 0.2 to 0.7 eV under the highest, and with nitrogen can put it further. Its conduction edge passes over up to as many empty levels that are spread over fewer than ten atoms.", "run_times": ["r²SCAN and HSE06 on the channel's crystal (8 atoms): 8 s on 16 vCPUs (Intel Xeon).", "melt, quench and vibrations of the glass with PET-MAD, 6 runs (120 atoms): 2,624 to 3,227 s each on 4 vCPUs (AMD EPYC).", "r²SCAN relaxation of the glass in the DFT code, 6 runs (120 atoms): 98 to 275 s each on 16 vCPUs (AMD EPYC).", "levels of the glass in the DFT code, once with HSE06 and twice with dielectric-dependent PBE0, 6 runs (120 atoms): 168 to 495 s each on 16 vCPUs (AMD EPYC, Intel Xeon).", "melt and quench of the insulator on the channel with PET-MAD, 10 runs (288 atoms): 1,172 to 2,865 s each on 16 vCPUs (AMD EPYC).", "r²SCAN relaxation of the stack in the DFT code, 10 runs (384 atoms): 182 to 597 s each on 16 vCPUs (Intel Xeon)."]}